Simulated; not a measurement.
{"formula": "Sr2MnAlO5", "space_group": "Ima2", "property": "shifts of the vibrations at Γ with pressure", "method": {"name": "harmonic modes at Γ, from force constants by displacements in r²SCAN+U, in cells with 2% less and more volume, with the shape and atoms relaxed, in the same magnetic order", "program": "The DFT code, with our own scripts for the modes and their slopes", "known_error": "We haven't tested a magnet's slopes against measurement, but in 14 insulators without moments, half of 62 measured slopes, all under 10 cm⁻¹ per GPa, were met within 0.4."}, "notes": ["A Grüneisen parameter is −d ln ν/d ln V, and a slope is that times the frequency over the bulk modulus, both at zero pressure and 0 K.", "In our tests, two codes' Grüneisen parameters differed by up to 0.15 for lines above 170 cm⁻¹, and mostly by up to 0.4 for those from 90 to 150, and none under 90 was compared. For a line near 90 cm⁻¹ that pressure softens fast, they were −5.9 and −4.4.", "Polar modes are taken at their transverse frequencies.", "The remaining notes are on the crystal's structure and ground state.", "In our tests on oxides, the gap in r²SCAN with a U missed measured ones by 0.5 eV on average, and was about as often too wide as too narrow.", "r²SCAN+U can choose the wrong magnetic order, or give one to a crystal that really has none."], "caution": "The crystal's structure or ground state is in some doubt; see the notes after the results.", "structure": {"cell": {"a": 15.853, "b": 5.549, "c": 5.356}, "sites": [["Sr", "8c", 0.1144, 0.0157, 0], ["Mn", "4a", 0, 0, 0.4969], ["Al", "4b", 0.25, 0.5732, 0.0316], ["O", "4b", 0.25, 0.657, 0.3524], ["O", "8c", 0.0065, 0.7481, 0.248], ["O", "8c", 0.15, 0.0531, 0.4809]], "relaxed_in": "r²SCAN+U (U = 1.7 eV on Mn)", "starting_structure": "a guess, made by putting other elements into another crystal's structure, and relaxing or resizing it with learned potentials"}, "values": {"highest_mode_slope_cm-1_per_GPa": 5.1, "highest_mode_gruneisen_parameter": 0.82, "least_gruneisen_parameter_of_modes_from_50_cm-1": 0.3, "modes": [{"frequency_cm-1": 114, "symmetry": "B1", "allowed_in": "Raman and infrared", "gruneisen_parameter": 2.2, "slope_cm-1_per_GPa": 2.0, "kinetic_energy_and_motion": "Sr 97%"}, {"frequency_cm-1": 118, "symmetry": "A2", "allowed_in": "Raman", "gruneisen_parameter": 1.7, "slope_cm-1_per_GPa": 1.6, "kinetic_energy_and_motion": "Sr 80%, O 18%"}, {"frequency_cm-1": 122, "symmetry": "A1", "allowed_in": "Raman and infrared", "gruneisen_parameter": 0.6, "slope_cm-1_per_GPa": 0.6, "kinetic_energy_and_motion": "Sr 44%, O 38%, Al 17%"}, {"frequency_cm-1": 124, "symmetry": "B1", "allowed_in": "Raman and infrared", "gruneisen_parameter": 7.1, "slope_cm-1_per_GPa": 6.8, "kinetic_energy_and_motion": "Mn 63%, O 25%"}, {"frequency_cm-1": 137, "symmetry": "A2", "allowed_in": "Raman", "gruneisen_parameter": 2.1, "slope_cm-1_per_GPa": 2.3, "kinetic_energy_and_motion": "Sr 95%"}, {"frequency_cm-1": 138, "symmetry": "B2", "allowed_in": "Raman and infrared", "gruneisen_parameter": 1.8, "slope_cm-1_per_GPa": 1.9, "kinetic_energy_and_motion": "Sr 98%"}, {"frequency_cm-1": 148, "symmetry": "A2", "allowed_in": "Raman", "gruneisen_parameter": 1.6, "slope_cm-1_per_GPa": 1.8, "kinetic_energy_and_motion": "Sr 85%"}, {"frequency_cm-1": 148, "symmetry": "B2", "allowed_in": "Raman and infrared", "gruneisen_parameter": 1.9, "slope_cm-1_per_GPa": 2.1, "kinetic_energy_and_motion": "Sr 85%"}, {"frequency_cm-1": 157, "symmetry": "A1", "allowed_in": "Raman and infrared", "gruneisen_parameter": 2.3, "slope_cm-1_per_GPa": 2.8, "kinetic_energy_and_motion": "Sr 60%, O 30%"}, {"frequency_cm-1": 161, "symmetry": "B1", "allowed_in": "Raman and infrared", "gruneisen_parameter": 1.7, "slope_cm-1_per_GPa": 2.1, "kinetic_energy_and_motion": "Sr 91%"}, {"frequency_cm-1": 173, "symmetry": "A2", "allowed_in": "Raman", "gruneisen_parameter": 2.33, "slope_cm-1_per_GPa": 3.1, "kinetic_energy_and_motion": "O 66%, Sr 22%"}, {"frequency_cm-1": 179, "symmetry": "B2", "allowed_in": "Raman and infrared", "gruneisen_parameter": 1.87, "slope_cm-1_per_GPa": 2.6, "kinetic_energy_and_motion": "Mn 71%"}, {"frequency_cm-1": 183, "symmetry": "B1", "allowed_in": "Raman and infrared", "gruneisen_parameter": 3.25, "slope_cm-1_per_GPa": 4.6, "kinetic_energy_and_motion": "O 98%"}, {"frequency_cm-1": 186, "symmetry": "B2", "allowed_in": "Raman and infrared", "gruneisen_parameter": 1.63, "slope_cm-1_per_GPa": 2.3, "kinetic_energy_and_motion": "Mn 58%, O 24%"}, {"frequency_cm-1": 188, "symmetry": "A1", "allowed_in": "Raman and infrared", "gruneisen_parameter": 1.81, "slope_cm-1_per_GPa": 2.6, "kinetic_energy_and_motion": "Sr 63%, O 29%"}, {"frequency_cm-1": 194, "symmetry": "A1", "allowed_in": "Raman and infrared", "gruneisen_parameter": 1.5, "slope_cm-1_per_GPa": 2.2, "kinetic_energy_and_motion": "Mn 42%, Sr 26%, O 26%"}, {"frequency_cm-1": 201, "symmetry": "B1", "allowed_in": "Raman and infrared", "gruneisen_parameter": 1.08, "slope_cm-1_per_GPa": 1.7, "kinetic_energy_and_motion": "O 64%, Sr 25%"}, {"frequency_cm-1": 216, "symmetry": "B2", "allowed_in": "Raman and infrared", "gruneisen_parameter": 1.78, "slope_cm-1_per_GPa": 3.0, "kinetic_energy_and_motion": "O 44%, Sr 32%, Al 20%"}, {"frequency_cm-1": 229, "symmetry": "B2", "allowed_in": "Raman and infrared", "gruneisen_parameter": 1.24, "slope_cm-1_per_GPa": 2.2, "kinetic_energy_and_motion": "O 76%"}, {"frequency_cm-1": 241, "symmetry": "A1", "allowed_in": "Raman and infrared", "gruneisen_parameter": 1.69, "slope_cm-1_per_GPa": 3.1, "kinetic_energy_and_motion": "Sr 50%, O 44%"}, {"frequency_cm-1": 252, "symmetry": "B1", "allowed_in": "Raman and infrared", "gruneisen_parameter": 1.81, "slope_cm-1_per_GPa": 3.5, "kinetic_energy_and_motion": "O 69%, Sr 18%"}, {"frequency_cm-1": 254, "symmetry": "A2", "allowed_in": "Raman", "gruneisen_parameter": 1.69, "slope_cm-1_per_GPa": 3.3, "kinetic_energy_and_motion": "O 87%"}, {"frequency_cm-1": 285, "symmetry": "B1", "allowed_in": "Raman and infrared", "gruneisen_parameter": 1.5, "slope_cm-1_per_GPa": 3.3, "kinetic_energy_and_motion": "O 93%"}, {"frequency_cm-1": 287, "symmetry": "A1", "allowed_in": "Raman and infrared", "gruneisen_parameter": 1.24, "slope_cm-1_per_GPa": 2.7, "kinetic_energy_and_motion": "O 96%"}, {"frequency_cm-1": 290, "symmetry": "A2", "allowed_in": "Raman", "gruneisen_parameter": 1.67, "slope_cm-1_per_GPa": 3.8, "kinetic_energy_and_motion": "O 98%"}, {"frequency_cm-1": 296, "symmetry": "B2", "allowed_in": "Raman and infrared", "gruneisen_parameter": 1.13, "slope_cm-1_per_GPa": 2.6, "kinetic_energy_and_motion": "O 93%"}, {"frequency_cm-1": 322, "symmetry": "A1", "allowed_in": "Raman and infrared", "gruneisen_parameter": 0.82, "slope_cm-1_per_GPa": 2.0, "kinetic_energy_and_motion": "O 83%, Al 16%"}, {"frequency_cm-1": 334, "symmetry": "B2", "allowed_in": "Raman and infrared", "gruneisen_parameter": 0.87, "slope_cm-1_per_GPa": 2.2, "kinetic_energy_and_motion": "O 81%, Al 15%"}, {"frequency_cm-1": 349, "symmetry": "B2", "allowed_in": "Raman and infrared", "gruneisen_parameter": 2.31, "slope_cm-1_per_GPa": 6.2, "kinetic_energy_and_motion": "O 77%, Mn 22%"}, {"frequency_cm-1": 354, "symmetry": "A1", "allowed_in": "Raman and infrared", "gruneisen_parameter": 1.46, "slope_cm-1_per_GPa": 4.0, "kinetic_energy_and_motion": "O 77%, Mn 22%"}, {"frequency_cm-1": 373, "symmetry": "A2", "allowed_in": "Raman", "gruneisen_parameter": 0.78, "slope_cm-1_per_GPa": 2.2, "kinetic_energy_and_motion": "O 53%, Al 31%"}, {"frequency_cm-1": 379, "symmetry": "B1", "allowed_in": "Raman and infrared", "gruneisen_parameter": 0.89, "slope_cm-1_per_GPa": 2.6, "kinetic_energy_and_motion": "O 51%, Mn 36%"}, {"frequency_cm-1": 387, "symmetry": "A2", "allowed_in": "Raman", "gruneisen_parameter": 1.08, "slope_cm-1_per_GPa": 3.2, "kinetic_energy_and_motion": "Mn 74%, O 15%"}, {"frequency_cm-1": 389, "symmetry": "B1", "allowed_in": "Raman and infrared", "gruneisen_parameter": 1.19, "slope_cm-1_per_GPa": 3.6, "kinetic_energy_and_motion": "Mn 62%, O 32%"}, {"frequency_cm-1": 418, "symmetry": "A2", "allowed_in": "Raman", "gruneisen_parameter": 1.04, "slope_cm-1_per_GPa": 3.4, "kinetic_energy_and_motion": "O 94%"}, {"frequency_cm-1": 420, "symmetry": "A1", "allowed_in": "Raman and infrared", "gruneisen_parameter": 0.31, "slope_cm-1_per_GPa": 1.0, "kinetic_energy_and_motion": "O 66%, Al 33%"}, {"frequency_cm-1": 428, "symmetry": "B1", "allowed_in": "Raman and infrared", "gruneisen_parameter": 2.55, "slope_cm-1_per_GPa": 8.4, "kinetic_energy_and_motion": "O 98%"}, {"frequency_cm-1": 447, "symmetry": "B2", "allowed_in": "Raman and infrared", "gruneisen_parameter": 0.3, "slope_cm-1_per_GPa": 1.0, "kinetic_energy_and_motion": "O 73%, Al 26%"}, {"frequency_cm-1": 472, "symmetry": "A2", "allowed_in": "Raman", "gruneisen_parameter": 1.13, "slope_cm-1_per_GPa": 4.1, "kinetic_energy_and_motion": "O 100%"}, {"frequency_cm-1": 486, "symmetry": "A1", "allowed_in": "Raman and infrared", "gruneisen_parameter": 0.68, "slope_cm-1_per_GPa": 2.6, "kinetic_energy_and_motion": "Al 58%, O 41%"}, {"frequency_cm-1": 512, "symmetry": "B1", "allowed_in": "Raman and infrared", "gruneisen_parameter": 0.72, "slope_cm-1_per_GPa": 2.9, "kinetic_energy_and_motion": "O 90%"}, {"frequency_cm-1": 533, "symmetry": "A1", "allowed_in": "Raman and infrared", "gruneisen_parameter": 2.42, "slope_cm-1_per_GPa": 10.0, "kinetic_energy_and_motion": "O 89%"}, {"frequency_cm-1": 553, "symmetry": "B2", "allowed_in": "Raman and infrared", "gruneisen_parameter": 2.07, "slope_cm-1_per_GPa": 8.8, "kinetic_energy_and_motion": "O 95%"}, {"frequency_cm-1": 588, "symmetry": "B2", "allowed_in": "Raman and infrared", "gruneisen_parameter": 0.6, "slope_cm-1_per_GPa": 2.7, "kinetic_energy_and_motion": "Al 76%, O 23%; stretches Al–O"}, {"frequency_cm-1": 665, "symmetry": "B2", "allowed_in": "Raman and infrared", "gruneisen_parameter": 1.13, "slope_cm-1_per_GPa": 5.8, "kinetic_energy_and_motion": "O 80%, Al 20%; stretches Al–O"}, {"frequency_cm-1": 705, "symmetry": "A2", "allowed_in": "Raman", "gruneisen_parameter": 1.4, "slope_cm-1_per_GPa": 7.7, "kinetic_energy_and_motion": "O 87%"}, {"frequency_cm-1": 729, "symmetry": "A1", "allowed_in": "Raman and infrared", "gruneisen_parameter": 0.94, "slope_cm-1_per_GPa": 5.3, "kinetic_energy_and_motion": "O 78%, Al 21%; stretches Al–O"}, {"frequency_cm-1": 779, "symmetry": "A1", "allowed_in": "Raman and infrared", "gruneisen_parameter": 0.94, "slope_cm-1_per_GPa": 5.7, "kinetic_energy_and_motion": "O 77%, Al 23%; stretches Al–O"}, {"frequency_cm-1": 784, "symmetry": "A2", "allowed_in": "Raman", "gruneisen_parameter": 1.2, "slope_cm-1_per_GPa": 7.3, "kinetic_energy_and_motion": "O 65%, Al 35%; stretches Al–O"}, {"frequency_cm-1": 788, "symmetry": "B1", "allowed_in": "Raman and infrared", "gruneisen_parameter": 1.08, "slope_cm-1_per_GPa": 6.6, "kinetic_energy_and_motion": "O 51%, Al 49%; stretches Al–O"}, {"frequency_cm-1": 813, "symmetry": "B2", "allowed_in": "Raman and infrared", "gruneisen_parameter": 0.82, "slope_cm-1_per_GPa": 5.1, "kinetic_energy_and_motion": "O 89%; stretches Al–O"}], "bulk_modulus_GPa": 129, "percent_change_of_axes_for_1_percent_of_volume": {"a": 0.45, "b": 0.29, "c": 0.27}}, "ground_state": {"method": "r²SCAN+U", "program": "dft", "energy_above_hull_meV_per_atom": 3, "magnetic_order": "antiferromagnetic"}, "notes_on_the_results": {"notes": ["A separate calculation of its harmonic spectrum, by frozen waves, found no imaginary mode at its own wavevectors.", "The remaining notes are on the crystal's structure and ground state.", "Against the structure on which the magnetic orders were first compared, the lowest one's relaxation strains the crystal by up to 2.3% and shifts atoms by up to 0.07 Å."]}, "run_times": {"this_property": ["r²SCAN+U relaxation in a fixed cell, 6 runs (18 atoms, 200 k-points, spin-polarised): from 33 s (2 steps) to 94 s (5 steps) on 16 vCPUs (AMD EPYC), summing to 6.0 min.", "r²SCAN+U finite-difference Γ-point phonons with their ground state, 3 runs (18 atoms, 64 k-points, spin-polarised): 7.8 to 11 min each on 16 vCPUs, summing to 28 min.", "Together these used 8.9 vCPU-hours."]}}